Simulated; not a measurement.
{"step": "MoF6* + Al* → MoF5* + AlF*", "face": "Mo(110)", "about": "Part of a network of reactions for the thermal atomic layer deposition of Mo on itself. The slab was cut from the crystal at rev-vdW-DF2's lattice (a = 3.149 Å), and is 6.7 Å thick, with its lowest 50% of atoms held. In rev-vdW-DF2's tests of this slab with Cl, CO and an adatom, a finer k-mesh than the energies' moved an energy of adsorption by up to 0.03 eV (1.5%), a wider cell (where the site was the same) by 0.02 eV (0.8%), and more held layers by 0.02 eV (0.9%), where the percentages are of those energies' mean size. ", "method": "Plane-wave PAW DFT in our DFT code. rev-vdW-DF2 made the structures and vibrations, from starts that learned potentials proposed, and r²SCAN+rVV10, optB88-vdW and RPBE are single points on those structures. optB88-vdW is close kin to rev-vdW-DF2, so their agreement shows little, and RPBE has no dispersion, so it binds large fragments too weakly. A star marks what is adsorbed. Each fragment is alone in its cell on a clean face, where a film that grows is crowded and rough. Energies are electronic, with no zero-point energy unless they say so. The slab is Mo64, with its lowest 32 atoms held, in a cell of 1.12 nm² by 25 Å, with a dipole correction. Its k-mesh is 2×2 shifted for structures and 3×3 for energies, which are extrapolated from a Gaussian smearing of 0.2 eV. Each energy had a search for lower electronic states. rev-vdW-DF2's also tested for a magnet, and the other methods have spin only where it found one. Wavenumbers are with the slab held still, so by the reduced mass the stretch of a bond to one of its atoms is too low, by up to about half where that atom is much the lighter. Reactants and products are each at their lowest found, and apart, from runs that aren't among those timed here. For a metal complex that any cycle doses, a whole silane, H2, O2, O3 and N2O, that is only among the forms in which it lands from the gas. Atoms count as bonded within 1.22 times the sum of their covalent radii plus 0.1 Å, and hollows of different stacking aren't told apart.", "search": "The learned potential PET-MAD began 36 scans and 80 guesses with the bonds half made, and refined the lowest, which it also tried at 24 other places. Another learned potential climbed from 32 copies of the lowest tops. DFT tried 2 of the lowest paths, and a lower one may exist. Moves between sites and conformers are taken to be faster than the step. One calculator jumped between all these structures, which is the likely cause of any warning on its trajectory's energy.", "known_errors": ["Against 15 barriers of small molecules on Ru, Rh, Ir and NiAl, derived from measurements (three are those of functionals that match molecular beams, one of them RPBE), the mean absolute error was 0.41 eV (46% of the mean size) in rev-vdW-DF2, 0.50 (55%) in r²SCAN+rVV10, 0.35 (39%) in optB88-vdW and 0.16 (18%) in RPBE. On average rev-vdW-DF2 put the 7 from the gas 0.56 eV (77%) too low, the 5 splittings on the surface 0.29 eV (31%) too low and the 3 recombinations 0.28 eV (22%) too high. In rev-vdW-DF2, 29 differences between them of over 0.2 eV (0.87 on average) were 58% off, and 86% had the right sign. So rev-vdW-DF2 missed our pass mark (0.2 eV and 25%, with differences under 50% off and 85% right in sign). RPBE met it. Trends between faces are barely tested. No measured case had a halogen, a precursor or a large ligand, or was on Mo or a silicide.", "In all 26 whole reactions that were checked against tabulated enthalpies (of metal halides, carbonyls and RuO₄), all four methods put the way from the gaseous precursor to the film too far uphill, by a mean 1.6 to 1.9 eV a molecule (47% to 57% of the mean size). Their spread doesn't show this error, and how it's shared among the steps is unknown.", "A random 162 steps were searched again on PET-MAD alone, about three times as hard and from another seed. In rev-vdW-DF2 its top was over 0.1 eV lower (about 14% of a typical barrier) in 24, and that much higher in 11. Only 10 of the lower ones were converged saddles that lead to the products, and those were at most 0.5 eV lower.", "As a test of the program alone, VASP made r²SCAN+rVV10 single points on the same structures for 1099 steps of smaller fragments without spin. Its barriers differed from our DFT code's by a mean 0.004 eV (0.6% of their mean size), and by at most 0.03."], "outcome": "The top is a saddle that was converged on DFT's forces, with a negative curvature along its mode. DFT relaxations from its two sides gave the structures before and after it. Those could stop at 0.05 eV/Å, so either may be a shelf and no true minimum.", "top_above_the_reactants_eV": {"rev-vdW-DF2": 0.25, "r²SCAN+rVV10": 0.28, "optB88-vdW": 0.2, "RPBE": 0.09, "range": "0.19 eV, 93% of their mean size (0.08 eV without RPBE)"}, "reaction_energy_eV": {"rev-vdW-DF2": -2.55, "r²SCAN+rVV10": -2.55, "optB88-vdW": -2.48, "RPBE": -2.57, "range": "0.09 eV, 4% of their mean size (0.07 eV without RPBE)", "signs": "agree"}, "rates": {"about": "By transition-state theory, at kT/h over the highest in free energy of the top and the two sides, with no tunnelling, diffusion or count of equivalent paths. Where two fragments meet, a constant is per site, and is to be multiplied by both coverages. The adsorbate's atoms vibrate harmonically on a rigid slab, with imaginary modes and those under 50 cm⁻¹ raised to that, which understates the entropy of what is loosely bound.", "°C": [200, 300, 400], "forward": {"rev-vdW-DF2_zero_point_change_to_the_top_eV": -0.02, "rev-vdW-DF2_prefactor_over_the_top_at_300_°C_per_s": "4.0e+12", "log10_rate_constant_per_s": {"rev-vdW-DF2": [10.2, 10.6, 10.9], "r²SCAN+rVV10": [9.9, 10.4, 10.8], "optB88-vdW": [10.7, 11.1, 11.3], "RPBE": [11.8, 12.0, 12.1], "range": [1.9, 1.6, 1.3], "range_without_RPBE": [0.8, 0.7, 0.5]}}, "backward": {"rev-vdW-DF2_zero_point_change_to_the_top_eV": -0.03, "rev-vdW-DF2_prefactor_over_the_top_at_300_°C_per_s": "8.4e+12", "log10_rate_constant_per_s": {"rev-vdW-DF2": [-16.6, -11.4, -7.8], "r²SCAN+rVV10": [-16.9, -11.7, -8.0], "optB88-vdW": [-15.3, -10.4, -6.9], "RPBE": [-15.2, -10.2, -6.8], "range": [1.7, 1.5, 1.2], "range_without_RPBE": [1.6, 1.3, 1.1]}}}, "in_rev-vdW-DF2": {"apart": {"MoF6*": "Mo to 2 Mo; F to 1 Mo (×4)", "Al*": "Al to 4 Mo", "AlF*": "Al to 4 Mo", "MoF5*": "Mo to 4 Mo; F to 1 Mo (×4)"}, "along_the_path": {"before": {"eV_against_the_top_on_the_structures_mesh": -0.07, "parting_Mo1–F5_Å": 2.07, "forming_F5–Al8_Å": 3.1, "bonded": "F to 1 Mo (×2); F to 2 Mo; Al to 4 Mo"}, "top": {"eV_against_the_top_on_the_structures_mesh": 0.0, "parting_Mo1–F5_Å": 2.11, "forming_F5–Al8_Å": 2.42, "bonded": "F to 1 Mo (×2); F to 2 Mo; Al to 4 Mo"}, "after": {"eV_against_the_top_on_the_structures_mesh": -2.52, "parting_Mo1–F5_Å": 4.77, "forming_F5–Al8_Å": 1.67, "bonded": "Mo to 4 Mo; F to 1 Mo (×2); F to 2 Mo; Al to 4 Mo"}}, "at_the_top": {"bonds_to_the_slab_Å": {"F2–Mo(s)": [2.15], "F5–Mo(s)": [2.23], "F6–Mo(s)": [2.25, 2.29], "Al8–Mo(s)": [2.59, 2.59, 2.86, 2.98]}, "own_bonds_Å": {"Mo1–F2": 2.0, "Mo1–F3": 1.85, "Mo1–F4": 1.87, "Mo1–F5": 2.11, "Mo1–F6": 2.17, "Mo1–F7": 1.87}, "bader_charge_e": -0.76, "bader_charges_e": {"Mo1": 2.48, "F2": -0.69, "F3": -0.58, "F4": -0.58, "F5": -0.78, "F6": -0.75, "F7": -0.58, "Al8": 0.72}, "work_function_eV": {"clean": 4.84, "with_it": 5.5}, "d_band_centre_of_the_bonded_atoms_when_clean_eV": -0.21, "moment_of_the_cell_μB": 1.69, "largest_move_of_a_slab_atom_Å": 0.12, "wavenumbers_cm-1": "103i 37 57 64 74 93 105 126 166 175 179 200 218 232 234 264 275 280 342 345 429 607 639 671", "structure_Å": "Mo1 0.00 0.00 3.38; F2 -1.13 -1.13 2.19; F3 1.36 1.24 3.65; F4 -1.49 0.70 4.27; F5 1.48 -1.08 2.33; F6 -0.56 1.38 1.81; F7 0.24 -1.28 4.72; Al8 3.45 -2.44 2.00; Mo(s) -1.10 -1.26 0.04; Mo(s) 1.68 -1.20 0.11; Mo(s) -2.02 1.46 0.06; Mo(s) 0.79 1.38 0.02; Mo(s) 2.52 -3.78 -0.02; Mo(s) 4.41 -1.13 -0.02; Mo(s) 5.29 -3.75 0.06"}}, "notes": ["MoF6* is taken as it lands from the gas, with no full bond from its Mo to the slab. A form with one may be much lower, and may be the one in which it lands on another face."], "run_times": ["a search for a fragment's poses with the learned potential PET-MAD (71 atoms): 204 s on 16 vCPUs (AMD EPYC).", "a search for a step's saddles with the learned potential PET-MAD (72 atoms): 3,054 s on 16 vCPUs (AMD EPYC).", "rev-vdW-DF2 search for a saddle and its ends in our DFT code, with the learned potential PET-MAD choosing the steps (72 atoms): 1,523 s on 16 vCPUs (AMD EPYC).", "rev-vdW-DF2 relaxation of a slab in our DFT code (64 atoms): 29 s on 16 vCPUs (AMD EPYC).", "rev-vdW-DF2 single point on a slab in our DFT code, with a search for lower electronic states, 3 runs (64 to 72 atoms): 20 to 433 s each on 16 vCPUs (AMD EPYC).", "r²SCAN+rVV10 single point on a slab in our DFT code, with a search for lower electronic states, 2 runs (64 to 72 atoms): 166 to 483 s each on 16 vCPUs (AMD EPYC).", "optB88-vdW single point on a slab in our DFT code, with a search for lower electronic states, 2 runs (64 to 72 atoms): 41 to 764 s each on 16 vCPUs (AMD EPYC, Intel Xeon).", "RPBE single point on a slab in our DFT code, with a search for lower electronic states, 2 runs (64 to 72 atoms): 45 to 261 s each on 16 vCPUs (AMD EPYC).", "searches for saddles and their ends with a learned potential, and not DFT (72 atoms): 29 s on one shared H100.", "rev-vdW-DF2 force constants of an adsorbate by finite differences in our DFT code, 2 runs (72 atoms): 969 to 1,277 s each on 16 vCPUs (AMD EPYC, Intel Xeon)."]}